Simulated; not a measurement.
{"formula": "C12H12N10O10S2Zn", "space_group": "P-1", "property": "large polarons", "method": {"name": "r²SCAN+rVV10, by Fröhlich's model and Feynman's solution of it, from the band masses, the Born charges and the vibrations at Γ, with the response to a field in r²SCAN", "program": "dft", "known_error": "In our tests on six simple semiconductors and halides, the electrons' coupling lay within 20% of the value that follows from measurements in five (listed by Devreese, arXiv:cond-mat/0004497) and was half of it in CuCl (whose measured phonon we took from memory), and holes, edges of d or f bands and compounds of Pb, Bi or Po weren't tested."}, "notes": ["Masses are in electron masses, at the polar phonons' energy from each band edge, and α is the Fröhlich coupling. The model leaves out short-range forces, which can trap a carrier whatever its α.", "Here k is in the reciprocal vectors of the cell that is given.", "The remaining notes are on the crystal's structure and ground state.", "The gap in r²SCAN+rVV10 is typically 20 to 30% too narrow, by our tests."], "structure": {"cell": {"a": 6.534, "b": 8.744, "c": 9.95, "alpha": 64.37, "beta": 77.02, "gamma": 82.52}, "sites": [["Zn", "1a", 0, 0, 0], ["C", "2i", 0.0341, 0.3672, 0.7294], ["C", "2i", 0.1604, 0.5018, 0.6577], ["C", "2i", 0.163, 1.0003, 0.6709], ["C", "2i", 0.2664, 0.7831, 0.8574], ["C", "2i", 0.2701, 0.3131, 0.8686], ["C", "2i", 0.2847, 0.9034, 0.6057], ["O", "2i", 0.2851, 0.9183, 0.0902], ["O", "2i", 0.3224, 0.0732, 0.2052], ["O", "2i", 0.3487, 0.7985, 0.3193], ["O", "2i", 0.3911, 0.3513, 0.4344], ["O", "2i", 0.4047, 0.4773, 0.1538], ["N", "2i", 0.1048, 0.2512, 0.859], ["N", "2i", 0.1526, 0.9243, 0.8263], ["N", "2i", 0.3106, 0.4666, 0.7474], ["N", "2i", 0.319, 0.9314, 0.2064], ["N", "2i", 0.352, 0.7649, 0.7263], ["H", "2i", 0.1042, 0.6551, 0.3008], ["H", "2i", 0.0844, 0.1208, 0.6159], ["H", "2i", 0.1649, 0.6148, 0.5534], ["H", "2i", 0.2956, 0.6934, 0.9674], ["H", "2i", 0.3303, 0.9152, 0.4904], ["H", "2i", 0.3626, 0.2546, 0.9567], ["S", "2i", 0.4985, 0.5971, 0.717]], "relaxed_in": "r²SCAN+rVV10", "starting_structure": "a measured one from the Crystallography Open Database"}, "values": {"electron_frohlich_coupling": 5.8, "electron_polaron_binding_meV": null, "electron_polaron_mass_m_e": null, "hole_frohlich_coupling": null, "hole_polaron_binding_meV": null, "hole_polaron_mass_m_e": null, "mean_longitudinal_polar_phonon_meV": 41}, "ground_state": {"method": "r²SCAN+rVV10", "program": "dft", "energy_above_hull_meV_per_atom": 444, "magnetic_order": "none"}, "notes_on_the_results": {"notes": ["ε∞ is 2.65 and ε₀ is 4.04, and 1/ε∞ − 1/ε₀, as a mean over directions, is 0.129. The longitudinal polar modes that screen most lie between 14 and 165 meV. One mean stands for them only roughly.", "Electrons, at the zone-boundary point k = (0.5, 0, 0): the conductivity mass is 3.8, and α uses ⟨√m⟩² = 4.8. Summed over the polar modes, α is 5.80, and with a mean phonon of 40 meV the length √(ħ/2mω) is 4.5 Å. The polaron is bound by 256 meV, and its mass is 73. With the band's anisotropy, the coupling is taken to add to the polaron's mass as α = 7.37 would in a round band. By direction and band, the masses run from about 1.8 to 15 or more, so one mass stands for them only roughly. The polaron's binding and mass count as no value, since so strongly coupled a carrier may well trap itself and hop, which a large polaron's model doesn't describe.", "Holes, at the zone-boundary point k = (0.5, 0.5, 0): the conductivity mass is 42, and α uses ⟨√m⟩² = 49. Summed over the polar modes, α is 18.65, and with a mean phonon of 41 meV the length √(ħ/2mω) is 1.4 Å. The polaron is bound by 1620 meV, and its mass is 110000. By direction and band, the masses run from about 27 to 110 or more, so one mass stands for them only roughly. The polaron's binding and mass are unsure, since so strongly coupled a carrier may well trap itself and hop, which a large polaron's model doesn't describe. None of these numbers for the holes counts as a value, since in r²SCAN+rVV10 another valley at the zone-boundary point k = (0, 0.5, 0), or a flat stretch of the band, lies within 0.05 eV of their edge, and the model leaves that out."]}, "run_times": {"this_property": ["r²SCAN+rVV10 finite-difference Γ-point phonons with their ground state (47 atoms, 24 k-points): 22 min on 16 vCPUs (Intel Xeon).", "r²SCAN DFPT permittivity and Born charges with their ground state (47 atoms, 24 k-points, further k-points of its own for the field's response): 32 s on 16 vCPUs (Intel Xeon).", "r²SCAN+rVV10 single point with band energies, 6 runs (47 atoms, 24 k-points): from 7 s (bands at 7 k-points) to 59 s (bands at 189 k-points) on 16 vCPUs (Intel Xeon), summing to 2.8 min.", "Together these used 6.8 vCPU-hours."]}}